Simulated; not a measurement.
{"formula": "Zn2SiO4", "space_group": "I-42m", "property": "Seebeck coefficient against doping and temperature", "of": {"carriers": "holes"}, "method": {"name": "Boltzmann equation at a constant relaxation time, on r²SCAN's bands with spin–orbit coupling", "program": "The DFT code and BoltzTraP2 26.3.1", "known_error": "In our only tests with gaps over 1 eV in r²SCAN, on three oxides and TiCoSb, whose gaps reach 2.2 eV, it fell short of all 14 measured coefficients, typically by a third."}, "notes": ["BoltzTraP2 interpolated the bands from 133 k-points that symmetry leaves distinct, and misses further points near the edges by about 1 meV.", "Each mass is that of one parabolic band with as many holes and the same conductivity or Seebeck coefficient.", "The values without an axis are for grains of all orientations side by side.", "While one sign of carrier conducts, the coefficient depends on how the relaxation time changes with energy, and not on its length. The second set of values has scattering in proportion to the density of states, which in doped crystals missed measurements by more, nearly always falling short, and sometimes had the wrong sign.", "Doping only moves the Fermi level in the static crystal's bands, which is crude at 10²¹ per cm³. Phonon drag and polarons are left out, and whether the crystal can be so doped or so heated isn't calculated.", "The remaining notes are on the crystal's structure and ground state.", "The gap in r²SCAN is typically 20 to 30% too narrow, by our tests."], "caution": "Some of these results are doubtful; see the notes after them.", "structure": {"cell": {"a": 4.727, "c": 7.692}, "sites": [["Zn", "4d", 0, 0.5, 0.25], ["Si", "2a", 0, 0, 0], ["O", "8i", 0.2, 0.2, 0.1215]], "relaxed_in": "r²SCAN", "starting_structure": "a calculated one from the Alexandria database"}, "values": {"net_doping_per_cm3": [1e+18, 1e+19, 1e+20, 1e+21], "seebeck_coefficient_microvolt_per_K": {"300 K": [640, 442, 249, 93], "600 K": [742, 544, 348, 169], "900 K": [811, 613, 416, 228]}, "seebeck_coefficient_with_scattering_by_density_of_states_microvolt_per_K": {"300 K": [581, 383, 194, 43], "600 K": [671, 472, 276, 94], "900 K": [730, 532, 334, 145]}, "seebeck_coefficient_by_axis_microvolt_per_K": {"a": {"300 K": [643, 445, 253, 98], "600 K": [752, 554, 358, 181], "900 K": [821, 622, 425, 237]}, "c": {"300 K": [636, 438, 244, 84], "600 K": [725, 527, 330, 147], "900 K": [792, 594, 397, 210]}}, "conductivity_over_relaxation_time_1e18_per_ohm_m_s": {"300 K": [0.014, 0.14, 1.4, 12], "600 K": [0.011, 0.11, 1.1, 9.6], "900 K": [0.0084, 0.084, 0.83, 7.5]}, "conductivity_over_relaxation_time_by_axis_1e18_per_ohm_m_s": {"a": {"300 K": [0.013, 0.13, 1.2, 11], "600 K": [0.01, 0.1, 1.0, 9.3], "900 K": [0.0082, 0.082, 0.82, 7.6]}, "c": {"300 K": [0.017, 0.17, 1.7, 14], "600 K": [0.013, 0.12, 1.2, 10], "900 K": [0.0086, 0.086, 0.85, 7.4]}}, "fermi_level_below_the_valence_band_top_eV": {"300 K": [-0.13, -0.07, 0.0, 0.1], "600 K": [-0.32, -0.2, -0.08, 0.06], "900 K": [-0.55, -0.37, -0.19, 0.0]}, "conductivity_mass_in_electron_masses": {"300 K": [2.0, 2.0, 2.0, 2.4], "600 K": [2.5, 2.5, 2.6, 2.9], "900 K": [3.4, 3.4, 3.4, 3.7]}, "seebeck_mass_in_electron_masses": {"300 K": [3.1, 3.1, 3.1, 3.3], "600 K": [3.4, 3.4, 3.4, 3.6], "900 K": [3.9, 3.9, 3.9, 4.1]}, "highest_power_factor_over_relaxation_time_1e10_W_per_m_K2_s": {"300 K": 11, "600 K": 27, "900 K": 39}, "doping_at_that_power_factor_per_cm3": {"300 K": 4e+20, "600 K": 1e+21, "900 K": 1e+21}, "seebeck_coefficient_at_that_power_factor_microvolt_per_K": {"300 K": 139, "600 K": 169, "900 K": 228}, "gap_of_these_bands_eV": 3.29}, "ground_state": {"method": "r²SCAN", "program": "dft", "energy_above_hull_meV_per_atom": 30, "magnetic_order": "none"}, "notes_on_the_results": {"notes": ["The bands have a gap of 3.29 eV, against a gap of 3.29 eV without spin–orbit coupling.", "Within 0.3 eV of their top, the valence bands have maxima at the zone-boundary point k = (0.5, 0.5, 0) (2 valleys) and at a point near k = (0.32, 0.32, 0.69) (8 valleys, in one spin–orbit branch, 0.30 eV lower). Here k is in the reciprocal axes of the conventional cell. Valleys with a barrier of under 15 meV between them count as one. Where the coupling parts the spins, a valley that is named for a point may lie beside it.", "The highest power factor is sought among the dopings of 10¹⁷ to 10²¹ per cm³ that give the coefficient the carriers' own sign, and leave the Fermi level within 0.5 eV of the gap. At 600 and 900 K it is still rising at one of those limits.", "The remaining notes are on the crystal's structure and ground state.", "The crystal lies 30 meV per atom above another structure of this formula, a measured one (COD 9007627) in space group R-3."]}, "run_times": {"this_property": ["r²SCAN+SOC single point with band energies, 2 runs (7 atoms, 5×5×5 k-mesh): 6 s (bands at 50 k-points) and 7 s (bands at 107 k-points) on 16 vCPUs.", "r²SCAN+SOC single point with band energies (7 atoms, 5×5×5 k-mesh, bands at 16 k-points): 16 s on 4 vCPUs (Intel Xeon).", "BoltzTraP2, band interpolation and Boltzmann transport (7 atoms, 10 bands, 133 irreducible k-points): 7 s on 4 vCPUs (AMD EPYC).", "BoltzTraP2, band interpolation and search for valleys (7 atoms, 10 bands, 133 irreducible k-points): 3 s on 4 vCPUs (AMD EPYC).", "Together these used 5.2 vCPU-minutes."]}}